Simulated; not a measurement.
{"formula": "Y3Ni4In2", "space_group": "C2/m", "property": "orbital make-up of the electronic states", "method": {"name": "r²SCAN, with Löwdin's projections of the states", "program": "our DFT code", "known_error": "In our tests on 61 crystals, our DFT code and VASP agreed within 0.05 eV on a centre and 1 point on a share nine times in ten, but another choice of orbitals often changes a share by 10 to 60% of itself, and typically moves a centre by 0.1 eV, or by 0.3 for an early metal's d and 0.7 for a metal's p."}, "notes": ["Our DFT code projects the states on free atoms' orbitals, made orthogonal by Löwdin's method, and our own script averages over energy, so counts and shares are approximate.", "A shell's centre is the mean energy of the middle 80% of its filled states, over all its element's atoms, and its marks are the means around their 10% and 90% points. Its count includes its share of the bonds, so a formally empty shell has one too.", "Energies are from the Fermi level, and states are counted down to −12 eV, or −17 for Y 4d, In 5s and In 5p. A shell may have gaps between its marks, so its centre is a mean and needn't be a level. Weight in a distant band can pull a mark far out, and the centre too.", "Densities of states are of both spins, and are converged to about 5%, except beside narrow peaks and in dips. Those at the Fermi level are averaged over about 0.1 eV, so beside a steep edge they take in its tail.", "The rest of the states lies in shells that aren't named, such as most elements' outer s, or in no orbital, as between the atoms. Most metals' empty p shells aren't projected on, so their neighbours' counts and shares take in part of that weight.", "The d shell of Y is wide enough to take in part of the neighbours' states, so its weight in the filled states and at the Fermi level can be too high.", "These states are calculated without spin–orbit coupling, which would split In 5p."], "values": {"filled_shells": {"Y 4d": {"electrons_per_atom": 2.1, "centre_eV": -2.17, "lower_mark_eV": -5.1, "upper_mark_eV": -0.4}, "Ni 3d": {"electrons_per_atom": 8.9, "centre_eV": -1.8, "lower_mark_eV": -2.7, "upper_mark_eV": -0.9}, "In 5s": {"electrons_per_atom": 1.2, "centre_eV": -6.39, "lower_mark_eV": -7.8, "upper_mark_eV": -2.9}, "In 5p": {"electrons_per_atom": 2.6, "centre_eV": -2.68, "lower_mark_eV": -4.7, "upper_mark_eV": -0.5}}, "states_at_the_fermi_level_per_eV_per_atom": 0.66, "mean_states_per_eV_per_atom_in_ranges_from_the_fermi_level": {"−1.5 to 0 eV": 1.17, "−0.3 to 0 eV": 0.65, "0 to 0.3 eV": 0.64, "0 to 1.5 eV": 0.68}, "shares_at_the_fermi_level_percent": {"Ni 3d": 36, "Y 4d": 34, "In 5p": 17, "In 5s": 1, "the rest": 12}, "states_at_the_fermi_level_per_eV_per_atom_of_its_element": {"Y 4d": 0.67, "Ni 3d": 0.54, "In 5s": 0.031, "In 5p": 0.52}}, "structure": {"cell": {"a": 9.675, "b": 4.262, "c": 8.465, "beta": 95.04}, "sites": [["Y", "2a", 0, 0, 0], ["Y", "4i", 0.3701, 0, 0.6163], ["Ni", "4i", 0.0751, 0, 0.6207], ["Ni", "4i", 0.2733, 0, 0.9189], ["In", "4i", 0.3246, 0, 0.221]], "relaxed_in": "r²SCAN", "starting_structure": "a calculated one from the Open Quantum Materials Database"}, "ground_state": {"method": "r²SCAN", "program": "our DFT code", "energy_above_hull_meV_per_atom": 75, "magnetic_order": "none"}, "notes_on_the_results": {"notes": ["Within 1.5 eV of the Fermi level the density of states, per eV and atom and averaged over about 0.1 eV, is highest (2.61) at the lower end of that range. Within 1.5 eV of the Fermi level it is lowest (0.51) at +0.90 eV."]}, "run_times": {"this_property": ["Our DFT code, r²SCAN single point with density of states (9 atoms, 405 k-points, 2,312-point k-mesh for the density of states): 45 s on 16 vCPUs (AMD EPYC)."]}}